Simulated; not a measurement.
{"formula": "Ba2Pt4BiSb3", "space_group": "P-4m2", "property": "orbital make-up of the electronic states", "method": {"name": "r²SCAN+rVV10, with Löwdin's projections of the states", "program": "our DFT code", "known_error": "In our tests on 61 crystals, our DFT code and VASP agreed within 0.05 eV on a centre and 1 point on a share nine times in ten, but another choice of orbitals often changes a share by 10 to 60% of itself, and typically moves a centre by 0.1 eV, or by 0.3 for an early metal's d and 0.7 for a metal's p."}, "notes": ["Our DFT code projects the states on free atoms' orbitals, made orthogonal by Löwdin's method, and our own script averages over energy, so counts and shares are approximate.", "A shell's centre is the mean energy of the middle 80% of its filled states, over all its element's atoms, and its marks are the means around their 10% and 90% points. Its count includes its share of the bonds, so a formally empty shell has one too.", "Energies are from the Fermi level, and states are counted down to −12 eV, or −17 for Ba 5p, Bi 6s, Bi 6p, Sb 5s and Sb 5p. A shell may have gaps between its marks, so its centre is a mean and needn't be a level. Weight in a distant band can pull a mark far out, and the centre too.", "Densities of states are of both spins, and are converged to about 5%, except beside narrow peaks and in dips. Those at the Fermi level are averaged over about 0.1 eV, so beside a steep edge they take in its tail.", "The rest of the states lies in shells that aren't named, such as most elements' outer s, or in no orbital, as between the atoms. Most metals' empty p shells aren't projected on, so their neighbours' counts and shares take in part of that weight.", "The empty d shell of Ba is projected on for the shares, and not for the counts.", "The d shell of Ba is wide enough to take in part of the neighbours' states, so its weight at the Fermi level can be too high.", "These states are calculated without spin–orbit coupling, which would split Ba 5p, Bi 6p, Pt 5d and Sb 5p."], "values": {"filled_shells": {"Ba 5p": {"electrons_per_atom": 6.0, "centre_eV": -13.47, "lower_mark_eV": -13.7, "upper_mark_eV": -12.4}, "Pt 5d": {"electrons_per_atom": 9.2, "centre_eV": -3.33, "lower_mark_eV": -5.0, "upper_mark_eV": -1.6}, "Bi 6s": {"electrons_per_atom": 1.8, "centre_eV": -11.24, "lower_mark_eV": -13.2, "upper_mark_eV": -4.0}, "Bi 6p": {"electrons_per_atom": 3.4, "centre_eV": -3.68, "lower_mark_eV": -7.3, "upper_mark_eV": -0.7}, "Sb 5s": {"electrons_per_atom": 1.7, "centre_eV": -9.84, "lower_mark_eV": -11.2, "upper_mark_eV": -3.7}, "Sb 5p": {"electrons_per_atom": 3.6, "centre_eV": -3.68, "lower_mark_eV": -6.1, "upper_mark_eV": -0.6}}, "states_at_the_fermi_level_per_eV_per_atom": 0.47, "mean_states_per_eV_per_atom_in_ranges_from_the_fermi_level": {"−1.5 to 0 eV": 0.56, "−0.3 to 0 eV": 0.54, "0 to 0.3 eV": 0.48, "0 to 1.5 eV": 0.36}, "shares_at_the_fermi_level_percent": {"Sb 5p": 30, "Pt 5d": 29, "Ba 5d": 18, "Bi 6p": 8, "Sb 5s": 4, "Bi 6s": 1, "the rest": 9}, "states_at_the_fermi_level_per_eV_per_atom_of_its_element": {"Ba 5d": 0.43, "Pt 5d": 0.35, "Bi 6s": 0.047, "Bi 6p": 0.38, "Sb 5s": 0.056, "Sb 5p": 0.48}}, "structure": {"cell": {"a": 4.796, "c": 10.621}, "sites": [["Ba", "2g", 0, 0.5, 0.242], ["Pt", "1a", 0, 0, 0], ["Pt", "1b", 0.5, 0.5, 0], ["Pt", "2g", 0, 0.5, 0.6284], ["Bi", "1c", 0.5, 0.5, 0.5], ["Sb", "1d", 0, 0, 0.5], ["Sb", "2g", 0, 0.5, 0.8794]], "relaxed_in": "r²SCAN+rVV10", "starting_structure": "a calculated one from the Alexandria database"}, "ground_state": {"method": "r²SCAN+rVV10", "program": "our DFT code", "energy_above_hull_meV_per_atom": 14, "magnetic_order": "none"}, "notes_on_the_results": {"notes": ["Within 1.5 eV of the Fermi level the density of states, per eV and atom and averaged over about 0.1 eV, is highest (0.73) at −1.20 eV. Within 1.5 eV of the Fermi level it is lowest (0.22) at the upper end of that range."]}, "run_times": {"this_property": ["Our DFT code, r²SCAN+rVV10 single point with density of states, 2 runs (10 atoms, 256 k-points, 1,372-point k-mesh for the density of states): 46 s each on 16 vCPUs (AMD EPYC).", "Of these, the runs added for the analysis of the shells (methods run: r²SCAN+rVV10) used 12 vCPU-minutes.", "Of these, the runs added for the analysis of the Fermi level (methods run: r²SCAN+rVV10) used 12 vCPU-minutes.", "A calculation may also rest on runs that weren't added for it."]}}